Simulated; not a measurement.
{"material": "amorphous Ti₀.₉Mg₀.₁O₁.₉ on GaN", "family": "amorphous insulators on GaN and silicon carbide", "design": {"channel": "GaN", "host": "Ti", "guest": "Mg", "share": 0.1, "nitrogen": 0}, "what": "band alignment of amorphous Ti₀.₉Mg₀.₁O₁.₉ on GaN(0001)", "method": "The line-up is the mean of 10 stacks in r²SCAN, and the insulator's edges are the median of 6 vibrating cells in dielectric-dependent PBE0. All were quenched with the learned potential PET-MAD. The channel's edges are HSE06's, with spin–orbit coupling. The code is our DFT code, but for the channel's lattice and spin–orbit shift and the permittivity, which are VASP's. The interfaces are abrupt, with no interlayer. A stack has a gap if r²SCAN gives it over 0.3 eV at its one k-point. The others are averaged in, and the barriers are unsound if they are the majority. VASP is version 6.6.1, in our patched build r9 for the channel, and our patched build r10 for the permittivity. Stacks and cells of the glass are tested by their structures, with limits of our own, and those that fail are left out of the means. A stack fails if no chain of bonds leads through its insulator, if it holds a molecule of N₂, or if it partly crystallised. A cell of the glass fails for either of the last two reasons, and also counts as partly crystallised if neighbouring cations' bond-order vectors q₆ overlap by over 0.5 on average. One with a bond between two anions is also run in r²SCAN on 2×2×2 k-points, and fails unless it has a gap of at least 0.5 eV there. Any that fail several tests are counted under only one. The method's own check against measurements was made without these tests. In 5 of the 6 cells of the glass that count, the conduction edge passes over a different number of empty levels in the snapshot than at rest, so its shift with the vibrations is partly a change of level. PET-MAD gives forces in two ways, as the gradient of its energy and by a quicker direct prediction, which needn't agree with it. The glass alone was quenched with the gradient. The stacks, and the glasses in the method's own check against measurements, were quenched with the direct forces. On average, the middles of the stacks' films are 89% as dense as the glass. The optical permittivity is from r²SCAN in VASP.", "check_against_measurements": {"summary": "Barriers for holes were compared with 18 photoemission values from three groups, mostly of simple oxides on GaN. A change of insulator within one group's values was 0.63 eV off, against 1.03 eV for predicting no change, but among the metal oxides alone it was hardly better than predicting no change. Barriers for electrons failed the same check (1.6 eV off, no better than no change), and oxynitrides, the interface's own dipole and the other properties are unchecked.", "properties": {"barrier for holes": {"bar": "missed, with an error in a change of 0.63 eV, where 0.5 was allowed and predicting no change gives 1.03", "least_change_taken_as_resolved": "0.65 eV"}}, "failed": {"barrier for electrons": "an error in a change of 1.63 eV, against a bar of 0.50 and 1.60 for predicting no change"}}, "known_limit": "Against 12 measured cases on GaN and SiC, ten of this method's conduction edges were within about 0.8 eV, as often high as low. MgO's was about 3 eV too low, and that of an oxide of Al and Ti 1.5 eV too high. So a change in the barrier for electrons between insulators was no better than predicting none.", "caveats": ["By our own rule, a cell is partly crystallised if its cations' strongest Bragg peak is over half a perfect crystal's. Glassy ones have 0.15 to 0.4 of it, and some lie between.", "The hybrid's gaps of these glasses can miss those of real films by about 2 eV either way. Silica's is 9.9 eV against a measured 8.9 (Afanas'ev and Stesmans, 2000), and MgO's barriers on GaN are 2.3 eV for holes and 0.1 for electrons, against a measured 1.2 and 2.8 (Supardan and colleagues, 2019)."], "against_photoemission": "This very pair wasn't compared. In the check's TiO₂ on GaN, the insulator's conduction edge over the channel's valence edge is 0.53 eV above one group's measured value, and the barrier for holes is 0.34 eV above one group's measured value. This design may miss by another amount.", "percent_of_stacks_with_a_gap": 100.0, "channel_gap_ev": 3.154, "values": {"electron_barrier_ev": 0.655, "hole_barrier_ev": 1.009, "insulator_gap_ev": 4.818, "density_g_cm3": 3.285, "optical_permittivity": 4.474}, "standard_errors_of_sampling": {"electron_barrier_ev": 0.096, "hole_barrier_ev": 0.085, "insulator_gap_ev": 0.137, "density_g_cm3": 0.042, "optical_permittivity": 0.092}, "tests_of_the_structures": {"stacks": {"calculated": 10, "passed": 10}, "cells_of_the_glass": {"calculated": 6, "passed": 6}}, "definitions": "The barrier for holes is the channel's valence edge less the insulator's, and that for electrons is the insulator's conduction edge less the channel's. By our own rule, the glass's valence edge passes over one filled level for every 20 anions, which in oxides usually puts it 0.2 to 0.7 eV under the highest, and with nitrogen can put it further. Its conduction edge passes over up to as many empty levels that are spread over fewer than ten atoms.", "run_times": ["r²SCAN and HSE06 on the channel's crystal in our DFT code (4 atoms): 11 s on 16 vCPUs (Intel Xeon).", "melt and quench of the insulator on the channel with PET-MAD, 10 runs (290 atoms): 891 to 1,621 s each on 16 vCPUs (AMD EPYC, Intel Xeon).", "r²SCAN relaxation of the stack in our DFT code, 10 runs (380 atoms): 381 to 941 s each on 16 vCPUs (AMD EPYC, Intel Xeon).", "melt, quench and vibrations of the glass with PET-MAD, on its energy's gradient, 6 runs (107 atoms): 3,519 to 4,189 s each on 4 vCPUs (AMD EPYC).", "r²SCAN relaxation of the glass in our DFT code, 6 runs (107 atoms): 261 to 905 s each on 16 vCPUs (AMD EPYC, Intel Xeon).", "levels of the glass in our DFT code, once with HSE06 and twice with dielectric-dependent PBE0, 6 runs (107 atoms): 332 to 819 s each on 16 vCPUs (AMD EPYC, Intel Xeon)."]}